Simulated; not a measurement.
{"formula": "CoIr3", "space_group": "I4/mmm", "property": "Mössbauer parameters", "of": {"nucleus": "193Ir"}, "method": {"name": "r²SCAN", "program": "dft", "known_error": "These runs use the DFT code's usual PAW data, as the ground state did."}, "notes": ["The hyperfine field rests on the calculated magnetic order, leaves out its orbital and dipolar parts, which can be as large, and isn't given as a value. It has hardly been tested at this nucleus, and may be several times off.", "Spin–orbit coupling is left out, which can move the gradients at and beside Ir. In our tests it moved some heavy elements' by next to nothing, and Bi's in Bi₂Se₃ by over half.", "The gradients are those of the magnetic state, whose order, uneven filling of the orbitals or slight distortion can give a site a gradient or an asymmetry that the structure's symmetry forbids.", "The remaining notes are on the crystal's structure and ground state.", "r²SCAN puts the magnetic metals Cr, Fe and Co too low in energy beside many of their compounds, so one that has been made can seem unstable, most of all where that element is among its competing phases.", "A non-collinear magnetic order, of which none was calculated, may be lower.", "r²SCAN can give a metal moments that are too large, or that the real one lacks, and can choose the wrong order."], "caution": "The crystal's structure or ground state is in some doubt; see the notes after the results.", "values": {"sites": {"Ir1": {"isomer_shift_mm_per_s": 0.26, "quadrupole_splitting_mm_per_s": -0.8, "Vzz_1e21_V_per_m2": -5.2, "asymmetry": 0, "Vzz_axis": "along c", "contact_hyperfine_field_T": null}, "Ir2": {"isomer_shift_mm_per_s": 0.38, "quadrupole_splitting_mm_per_s": 0.54, "Vzz_1e21_V_per_m2": 3.49, "asymmetry": 0, "Vzz_axis": "along c", "contact_hyperfine_field_T": null}}, "mean_isomer_shift_mm_per_s": 0.34}, "structure": {"cell": {"a": 3.804, "c": 7.494}, "sites": [["Co", "2a", 0, 0, 0], ["Ir", "2b", 0, 0, 0.5], ["Ir", "4d", 0, 0.5, 0.25]], "relaxed_in": "r²SCAN", "starting_structure": "a calculated one from the Alexandria database"}, "ground_state": {"method": "r²SCAN", "program": "dft", "energy_above_hull_meV_per_atom": 3, "magnetic_order": "ferromagnetic"}, "notes_on_the_results": {"notes": ["The parameters are for atoms at rest. Velocities are for the γ ray of 73 keV. The splitting has the sign of eQVzz, for the ground level's tabulated quadrupole moment Q of +751 mb (Stone, IAEA, INDC(NDS)-0833, 2021). A site's number counts its element's sites in the structure's order.", "At Ir1 the calculation gives a contact hyperfine field of −61.4 T, counted as positive along the crystal's net spin moment.", "At Ir2 the calculation gives a contact hyperfine field of −26.9 T, counted as positive along the crystal's net spin moment.", "By Löwdin's projections in the DFT code, Ir1's d orbitals hold 7.91 electrons, and dxy + dx²−y² − (dxz + dyz)/2 − dz² is +0.07, with z along the axis of Vzz; Ir2's d orbitals hold 7.93 electrons, and dxy + dx²−y² − (dxz + dyz)/2 − dz² is −0.02, with z along the axis of Vzz. These counts move charge from anions to cations, so they compare only between sites with like neighbours, and to about 0.03 electron. A positive imbalance makes Vzz more positive, but uneven p orbitals, which aren't counted, often outweigh it.", "The isomer shift is against Ir metal, from the density at the nucleus by a straight line that is fitted to the measured shifts of 7 sites. So few sites make the known error itself unsure, and five of them are complex ions, which we calculated in salts of our own choice.", "The remaining notes are on the crystal's structure and ground state.", "Learned potentials relaxed some other structures of this formula and put them higher, and DFT didn't calculate them, so one may still be lower."]}, "run_times": {"this_property": ["r²SCAN single point with electric field gradients (4 atoms, 18,000 k-points, spin-polarised): 52 s on 16 vCPUs (Intel Xeon).", "r²SCAN single point with electric field gradients on a coarser k-mesh as a check (4 atoms, 7,776 k-points, spin-polarised): 91 s on 4 vCPUs (Intel Xeon).", "r²SCAN single point, with its SCF unconverged (4 atoms, 4,800 k-points, spin-polarised): 5.1 min on 4 vCPUs (AMD EPYC).", "r²SCAN single point (4 atoms, 4,800 k-points, spin-polarised): 1.7 min on 16 vCPUs (AMD EPYC).", "Together these used 67 vCPU-minutes."]}}